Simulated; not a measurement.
{"film": "organosilicate glass (SiCOH) with CH₂ as a quarter of its bridges", "guest": "Ti", "method": "Plane-wave PAW DFT in our DFT code, at Γ, in fixed periodic cells with one added atom of the guest. Many starts were proposed by a learned potential, and r²SCAN found every structure here, with a cutoff of 330 eV, coarse grids and a held total spin. Energies are single points at those structures, with a free spin and the program's search for lower electronic states, in r²SCAN, r²SCAN+rVV10 and PBEsol at 570 eV, and in HSE06 and DD-PBE0 at 510 eV. (The cutoffs are smooth, and the program's warnings quote their upper ends, 10% higher.) Another method may prefer another site, spin or path than r²SCAN's. DD-PBE0 is PBE0 with 1/ε∞ of exact exchange, here 0.44. A full shell with a wide gap was tested for a magnetic state only in r²SCAN. There is no spin–orbit coupling, and no thermal or zero-point term. A cell's highest filled and lowest empty Kohn–Sham levels are given where they lie at the guest, shifted for its images, which can put them outside the gap.", "cells": "The film is modelled by 5 periodic cells, with no surface, which were chosen from 12 for a low energy and a wide gap. Each was built from chosen groups, with no dangling bond, by Wooten, Winer and Weaire's bond switching on our own rough springs, at a chosen 1.75 g/cm³, so its chemistry is assumed, and a deposited film has more defects. The learned potential PET-MAD-S 1.6 then relaxed each, with or without a brief anneal, and kept whichever of 50 or more local disturbances lowered it, and r²SCAN+rVV10 relaxed it to zero stress. This record uses 3 of them.", "check_against_measurements": "We found no measured energy of solution or charge level to check these against. Ten ions' bonds in silica, two silicate glasses and As₂Se₃ were a mean of 3.7% from those in X-ray absorption, and mostly too long, which missed our mark of 3%. The measured ions have compensating charges nearby, which these lack, and six are in a glass of another composition.", "known_errors": "Cells scatter by a median 0.14 eV, and in 10 trials another seed's first search moved the stablest energy by a mean of 0.15 eV (each about 6% of a typical one), and at worst by 0.65 eV. In cells four times as large, 9 energies at charge +1 moved by a mean of 0.02 eV (about 1%), 16 at +2 by 0.10 eV (2%), and 10 at higher charges by 0.25 eV (5%), and at worst by 0.53 eV. About a tenth of charged sites have a potential that is centred away from the guest, and can be further off. VASP's r²SCAN, at the same structures, differed from 21 energies of solution by a mean of 0.04 eV (1.5%). A search twice as hard found a site over 0.1 eV lower for 16 of 81 charges, and ended that much higher for 3. Real films have rarer and deeper sites, and other defects, than a few small cells do, and their density may differ.", "film_alone": {"atoms_in_a_cell": {"Si": 32, "C": 16, "O": 48, "H": 32}, "density_g_per_cm3": 1.85, "r²SCAN_permittivity_at_Γ_as_a_median_of_three_cells": {"static": 3.51, "optical": 2.25}, "gap_at_Γ_eV": {"r²SCAN": 5.6, "r²SCAN+rVV10": 5.43, "PBEsol": 5.04, "HSE06": 6.34, "DD-PBE0": 8.67}}, "definitions": "An energy of solution is that of moving one atom from its own crystal (hcp Ti, relaxed in each semilocal method on a dense mesh), or from the vacuum, to the lowest site found in a cell. Any electrons go to or from the middle of that method's gap. A real contact sets another Fermi level, and each eV higher adds the charge × 1 eV, so a negative energy needn't mean that the metal dissolves. A charge is the whole cell's, and needn't be the guest's oxidation state. Its images are corrected by Kumagai and Oba's scheme. Charges from 0 to +3 were tried. A learned potential relaxed over 100 starts in a cell, in its voids and its bonds, and at each charge r²SCAN relaxed the lowest few and some others. The guest replaces no atom, so a slow reaction with the film could end lower. A charge has values only if r²SCAN leaves no loose electron, hole or spin in the film in at least half of the cells, though the film's own bonds may take up or give a pair of electrons. A level under 0 or over the gap lies in a band. Two of the film's atoms count as bonded up to 0.33 Å over their covalent radii's sum, unless both are Si, Ge, B or P and they share two or more N, O or C neighbours. A bond is listed as broken or made only if their distance also changes by over 0.5 Å, and a metal's contacts with metals, Si or Ge aren't listed.", "stablest_charge_at_mid-gap": {"r²SCAN": "+1", "r²SCAN+rVV10": "+1", "PBEsol": "+1", "HSE06": "+1", "DD-PBE0": "+1"}, "its_mean_energy_of_solution_eV": {"from_its_crystal": {"r²SCAN": 1.53, "r²SCAN+rVV10": 1.39, "PBEsol": 2.05}, "from_the_free_atom": {"r²SCAN": -3.11, "r²SCAN+rVV10": -3.49, "PBEsol": -3.78, "HSE06": -3.0, "DD-PBE0": -2.91}}, "references'_moments_μB": {"the_free_atom": {"r²SCAN": 4.0, "r²SCAN+rVV10": 4.0, "PBEsol": 4.0, "HSE06": 2.0, "DD-PBE0": 2.0}}, "mean_charge_levels_over_the_valence_edge_eV": {"r²SCAN": {"+3/+2": -0.44, "+2/+1": 1.65, "+1/0": 3.3}, "r²SCAN+rVV10": {"+3/+2": -0.43, "+2/+1": 1.65, "+1/0": 3.29}, "PBEsol": {"+3/+2": -0.16, "+2/+1": 1.27, "+1/0": 3.25}, "HSE06": {"+3/+2": 0.03, "+2/+1": 2.46, "+1/0": 3.84}, "DD-PBE0": {"+3/+2": 1.05, "+2/+1": 4.1, "+1/0": 5.08}}, "methods_agree_on": {"the_stablest_charge": true, "the_sign_from_its_crystal": true, "the_sign_from_the_free_atom": true}, "by_charge": {"0": {"mean_from_its_crystal_eV": {"r²SCAN": 2.03, "r²SCAN+rVV10": 1.96, "PBEsol": 2.78}, "mean_from_the_free_atom_eV": {"r²SCAN": -2.62, "r²SCAN+rVV10": -2.91, "PBEsol": -3.05, "HSE06": -2.33, "DD-PBE0": -2.17}, "r²SCAN_lowest_sites": {"cell 1": {"from_its_crystal_eV": 2.11, "the_same_in_VASP_6.6.1_eV": 2.11, "film's_bonds_changed": {"broken": {"C–H": 1}}, "neighbours_Å": "H 1.79, O 2.22, O 2.22, C 2.25", "guest's_Bader_charge_e": 1.41, "cell's_moment_μB": 2.0, "guest's_Hirshfeld_moment_μB": 1.74, "highest_filled_level": {"over_the_film's_valence_edge_eV": 4.14, "share_on_the_guest": 0.8}, "lowest_empty_level": {"over_the_film's_valence_edge_eV": 5.65, "share_on_the_guest": 0.5}, "atoms_within_3.6_Å_of_the_guest_xyz": "H -1.21 -1.02 -0.85; O 0.74 -1.57 1.38; O -0.82 1.53 1.38; C 1.23 1.37 -1.29; H 2.10 0.74 -1.55; H 1.38 -1.94 -1.52; O 1.70 1.25 2.20; Si 0.18 1.46 2.72; Si 0.37 1.54 -2.86; Si 0.16 -1.50 2.94; Si 1.83 -2.68 0.75; O -0.23 0.01 3.36; Si -2.46 1.78 1.54; H -3.12 -1.06 -0.93; O -0.22 0.12 -3.43; C 1.46 -2.93 -1.05; Si 1.96 2.83 -0.50; O -3.07 1.64 0.05"}, "cell 2": {"from_its_crystal_eV": 2.34, "film's_bonds_changed": {"broken": {"C–H": 1}}, "neighbours_Å": "H 1.77, C 2.20, O 2.23, O 2.29, H 2.35", "guest's_Bader_charge_e": 1.37, "cell's_moment_μB": 2.0, "guest's_Hirshfeld_moment_μB": 1.71, "highest_filled_level": {"over_the_film's_valence_edge_eV": 3.72, "share_on_the_guest": 0.78}, "lowest_empty_level": {"over_the_film's_valence_edge_eV": 5.42, "share_on_the_guest": 0.47}, "atoms_within_3.6_Å_of_the_guest_xyz": "H -0.81 0.36 -1.53; C 1.59 1.52 0.10; O -0.72 -0.73 1.97; O 0.61 -2.16 0.46; H -1.50 1.81 0.09; H 2.42 1.18 0.72; Si 0.40 -1.97 2.10; C -1.23 2.64 0.77; Si 0.65 2.84 0.97; H -2.24 -0.84 -2.23; Si 2.21 1.85 -1.56; H 1.71 -0.11 2.84; Si -2.24 -0.61 2.64; O 2.33 0.57 -2.60; Si 1.00 -3.39 -0.59"}, "cell 3": {"from_its_crystal_eV": 1.63, "film's_bonds_changed": {"broken": {"Si–O": 1, "C–H": 2}, "made": {"Si–H": 1, "C–H": 1}}, "neighbours_Å": "O 1.91, C 2.23, O 2.24, O 2.25", "guest's_Bader_charge_e": 1.49, "cell's_moment_μB": 2.0, "guest's_Hirshfeld_moment_μB": 1.73, "highest_filled_level": {"over_the_film's_valence_edge_eV": 4.18, "share_on_the_guest": 0.83}, "atoms_within_3.6_Å_of_the_guest_xyz": "O -0.01 1.72 0.82; C -1.09 -1.05 1.63; O 1.80 0.38 -1.28; O -0.20 -0.76 -2.11; H -1.10 -0.13 2.23; Si 1.29 -0.32 -2.71; O -2.74 -0.29 -1.66; Si -0.34 3.24 0.57; Si -0.05 -2.24 2.47; O 1.34 -2.58 1.68; Si -1.72 -0.87 -2.78; Si 3.24 1.09 -0.87; O 3.37 0.99 0.73; Si -2.83 -1.57 1.57"}}}, "+1": {"mean_from_its_crystal_eV": {"r²SCAN": 1.53, "r²SCAN+rVV10": 1.39, "PBEsol": 2.05}, "mean_from_the_free_atom_eV": {"r²SCAN": -3.11, "r²SCAN+rVV10": -3.49, "PBEsol": -3.78, "HSE06": -3.0, "DD-PBE0": -2.91}, "r²SCAN_lowest_sites": {"cell 1": {"from_its_crystal_eV": 1.58, "the_same_in_VASP_6.6.1_eV": 1.59, "charge_correction_in_that_eV": 0.43, "film's_bonds_changed": {"broken": {"C–H": 1}}, "neighbours_Å": "H 1.71, O 2.05, O 2.19, C 2.20, O 2.25, O 2.39", "guest's_Bader_charge_e": 1.8, "cell's_moment_μB": 1.0, "guest's_Hirshfeld_moment_μB": 0.92, "highest_filled_level": {"over_the_film's_valence_edge_eV": 1.74, "share_on_the_guest": 0.81}, "lowest_empty_level": {"over_the_film's_valence_edge_eV": 2.69, "share_on_the_guest": 0.77}, "atoms_within_3.6_Å_of_the_guest_xyz": "H -0.59 1.61 -0.07; O -0.11 -0.74 1.91; O -0.26 -0.04 -2.17; C 1.84 -0.87 -0.82; O 1.70 1.05 1.03; O -2.20 -0.73 0.59; H 2.02 -1.83 -0.32; Si 1.15 -0.96 -2.45; Si 2.85 0.44 -0.06; Si -1.76 -0.61 2.20; Si 1.51 2.62 1.54; Si 0.97 -0.96 3.22; Si -1.32 0.67 -3.25; O 0.18 2.64 2.42"}, "cell 2": {"from_its_crystal_eV": 2.0, "charge_correction_in_that_eV": 0.47, "film's_bonds_changed": {"broken": {"C–H": 1}}, "neighbours_Å": "H 1.72, O 2.07, O 2.11, C 2.16, O 2.19", "guest's_Bader_charge_e": 1.79, "cell's_moment_μB": 1.0, "guest's_Hirshfeld_moment_μB": 0.94, "highest_filled_level": {"over_the_film's_valence_edge_eV": 1.25, "share_on_the_guest": 0.82}, "lowest_empty_level": {"over_the_film's_valence_edge_eV": 2.53, "share_on_the_guest": 0.78}, "atoms_within_3.6_Å_of_the_guest_xyz": "H -0.35 0.18 -1.67; O 1.36 1.56 -0.21; O -1.84 -1.02 0.06; C 0.61 -1.96 0.68; O -0.68 1.78 1.08; H 0.94 -2.35 -0.30; Si -1.15 -2.29 0.96; Si 0.65 2.73 0.77; O -0.04 -0.03 3.37; Si 2.67 1.80 -1.23; H -0.45 2.33 -2.53; Si -1.89 1.98 2.26; Si -3.45 -0.87 -0.36; O -1.62 -2.00 2.50"}, "cell 3": {"from_its_crystal_eV": 1.01, "charge_correction_in_that_eV": 0.46, "film's_bonds_changed": {"broken": {"Si–O": 1, "C–H": 2}, "made": {"Si–H": 1, "C–H": 1}}, "neighbours_Å": "O 1.78, C 2.08, O 2.14, O 2.19", "guest's_Bader_charge_e": 1.9, "cell's_moment_μB": 1.0, "guest's_Hirshfeld_moment_μB": 0.93, "highest_filled_level": {"over_the_film's_valence_edge_eV": 0.99, "share_on_the_guest": 0.81}, "lowest_empty_level": {"over_the_film's_valence_edge_eV": 2.71, "share_on_the_guest": 0.81}, "atoms_within_3.6_Å_of_the_guest_xyz": "O -0.04 1.71 0.48; C -0.97 -0.99 1.56; O -0.18 -0.72 -2.00; O 1.85 0.26 -1.15; H -1.00 -0.07 2.18; Si 1.35 -0.38 -2.64; O -2.69 -0.25 -1.62; O 1.45 -2.39 1.55; Si 0.08 -2.20 2.42; Si -1.69 -0.84 -2.75; Si -0.32 3.31 0.44; Si -2.75 -1.51 1.53; Si 3.29 1.04 -0.80"}}}, "+2": {"mean_from_its_crystal_eV": {"r²SCAN": 2.68, "r²SCAN+rVV10": 2.45, "PBEsol": 3.29}, "mean_from_the_free_atom_eV": {"r²SCAN": -1.97, "r²SCAN+rVV10": -2.42, "PBEsol": -2.53, "HSE06": -2.28, "DD-PBE0": -2.67}, "r²SCAN_lowest_sites": {"cell 1": {"from_its_crystal_eV": 2.49, "the_same_in_VASP_6.6.1_eV": 2.52, "charge_correction_in_that_eV": 1.81, "film's_bonds_changed": "none", "neighbours_Å": "O 2.20, O 2.25, O 2.26, O 2.27, O 2.40, O 2.71", "guest's_Bader_charge_e": 1.61, "cell's_moment_μB": 2.0, "guest's_Hirshfeld_moment_μB": 1.78, "highest_filled_level": {"over_the_film's_valence_edge_eV": 0.24, "share_on_the_guest": 0.86}, "lowest_empty_level": {"over_the_film's_valence_edge_eV": 2.38, "share_on_the_guest": 0.82}, "atoms_within_3.6_Å_of_the_guest_xyz": "O 0.51 0.55 2.07; O 1.29 0.13 -1.85; O 0.85 2.09 0.20; O -1.47 1.57 -0.73; O -1.78 -0.18 1.59; O 2.63 -0.67 0.15; Si -0.28 2.73 -0.82; O -0.78 -2.55 -1.18; Si 1.26 2.03 1.81; Si -0.84 0.12 2.92; Si 2.48 -1.00 -1.46; O -3.38 -0.17 -0.38; O 1.78 -2.44 -1.60; Si -3.13 -1.00 1.01; O 0.36 2.59 -2.28; Si -3.15 1.39 -0.81; Si 1.41 1.49 -2.88"}, "cell 2": {"from_its_crystal_eV": 3.17, "charge_correction_in_that_eV": 1.79, "film's_bonds_changed": "none", "neighbours_Å": "O 2.21, O 2.23, O 2.33, O 2.34, H 2.35, O 2.45", "guest's_Bader_charge_e": 1.6, "cell's_moment_μB": 2.0, "guest's_Hirshfeld_moment_μB": 1.74, "highest_filled_level": {"over_the_film's_valence_edge_eV": -0.21, "share_on_the_guest": 0.84}, "lowest_empty_level": {"over_the_film's_valence_edge_eV": 1.9, "share_on_the_guest": 0.8}, "atoms_within_3.6_Å_of_the_guest_xyz": "O 1.55 1.20 1.02; O 0.06 0.07 -2.23; O 1.96 -0.82 -0.98; O 0.67 -2.11 0.76; H -1.59 -1.63 -0.60; O -0.35 2.42 -0.18; H -1.76 -0.37 1.76; H -1.77 1.40 1.52; C -2.24 -1.02 -1.24; C -2.37 0.49 1.45; Si 2.21 -1.90 0.21; Si 1.69 -0.12 -2.43; Si 0.79 2.73 1.02; Si -3.12 0.40 -0.30; Si -1.38 -0.59 -2.83; O 2.97 -1.08 1.33; Si 2.97 0.50 1.69; O -2.77 1.89 -0.91; H -1.91 -2.40 1.75; Si -1.58 2.95 -1.18"}, "cell 3": {"from_its_crystal_eV": 2.37, "charge_correction_in_that_eV": 1.72, "film's_bonds_changed": "none", "neighbours_Å": "O 2.13, O 2.14, H 2.16, O 2.19, O 2.31, O 2.37", "guest's_Bader_charge_e": 1.61, "cell's_moment_μB": 2.0, "guest's_Hirshfeld_moment_μB": 1.7, "highest_filled_level": {"over_the_film's_valence_edge_eV": 0.43, "share_on_the_guest": 0.81}, "lowest_empty_level": {"over_the_film's_valence_edge_eV": 1.74, "share_on_the_guest": 0.82}, "atoms_within_3.6_Å_of_the_guest_xyz": "O -0.39 0.65 -1.99; O 1.01 -0.52 1.81; H -1.27 1.33 1.13; O 1.06 -1.71 -0.85; O -1.33 -1.88 -0.22; O 1.35 1.82 -0.69; C -1.47 0.83 2.10; Si 1.12 1.35 -2.29; Si -0.04 -2.88 -0.51; Si -0.28 -0.36 2.89; O 3.11 -0.59 0.20; Si 2.64 -1.27 -1.21; Si 2.69 -0.73 1.76; Si -1.96 0.85 -2.54; O -2.78 1.49 -1.30; C 2.39 0.01 -2.54; H -1.49 1.72 2.75; O -3.46 -0.73 0.66"}}}, "+3": {"mean_from_its_crystal_eV": {"r²SCAN": 5.92, "r²SCAN+rVV10": 5.6, "PBEsol": 5.97}, "mean_from_the_free_atom_eV": {"r²SCAN": 1.27, "r²SCAN+rVV10": 0.72, "PBEsol": 0.14, "HSE06": 0.86, "DD-PBE0": 0.62}, "r²SCAN_lowest_sites": {"cell 1": {"from_its_crystal_eV": 5.59, "the_same_in_VASP_6.6.1_eV": 5.66, "charge_correction_in_that_eV": 4.01, "film's_bonds_changed": "none", "neighbours_Å": "O 1.99, O 2.08, O 2.09, O 2.11, O 2.12, O 2.16", "guest's_Bader_charge_e": 2.05, "cell's_moment_μB": 1.0, "guest's_Hirshfeld_moment_μB": 0.89, "highest_filled_level": {"over_the_film's_valence_edge_eV": -2.36, "share_on_the_guest": 0.81}, "lowest_empty_level": {"over_the_film's_valence_edge_eV": -1.05, "share_on_the_guest": 0.8}, "atoms_within_3.6_Å_of_the_guest_xyz": "O 1.55 0.23 -1.23; O -0.89 1.47 -1.16; O -2.08 -0.07 0.26; O 0.37 -0.32 2.06; O 1.19 1.56 0.80; O -0.71 -2.03 -0.18; Si -2.12 -1.68 0.66; Si 2.20 1.70 -0.57; Si -2.49 1.33 -0.58; Si 1.03 1.21 2.45; O -1.77 -1.77 2.21; O 1.67 -2.88 0.32; Si -0.38 -1.52 3.00; Si 2.10 -0.46 -2.68; Si 0.26 -3.46 -0.23; Si -0.30 2.93 -1.94"}, "cell 2": {"from_its_crystal_eV": 6.67, "charge_correction_in_that_eV": 3.93, "film's_bonds_changed": "none", "neighbours_Å": "O 1.99, O 2.02, O 2.05, O 2.07, O 2.18", "guest's_Bader_charge_e": 2.04, "cell's_moment_μB": 1.0, "guest's_Hirshfeld_moment_μB": 0.9, "lowest_empty_level": {"over_the_film's_valence_edge_eV": -1.62, "share_on_the_guest": 0.8}, "atoms_within_3.6_Å_of_the_guest_xyz": "O 0.52 1.92 0.02; O -1.86 -0.66 -0.41; O -0.82 -0.54 1.80; O 0.72 -0.75 -1.79; O 2.18 0.12 -0.04; Si 2.15 -1.24 -1.04; Si -2.42 -0.56 1.19; Si 2.24 1.80 -0.08; O 1.65 -2.42 -0.06; H 1.97 0.51 2.13; H -1.98 1.80 -1.61; Si 0.19 -0.81 3.25; Si -0.57 3.33 -0.24; Si -0.12 -0.99 -3.27; O -0.78 -3.32 -0.26; O -3.11 0.87 1.25; C -2.12 2.60 -0.88; C 1.53 0.43 3.11; Si -2.68 -1.52 -1.71; O -1.51 -1.64 -2.81"}, "cell 3": {"from_its_crystal_eV": 5.49, "charge_correction_in_that_eV": 3.83, "film's_bonds_changed": "none", "neighbours_Å": "O 1.98, O 2.06, O 2.07, O 2.13, H 2.18, O 2.38", "guest's_Bader_charge_e": 2.05, "cell's_moment_μB": 1.0, "guest's_Hirshfeld_moment_μB": 0.92, "lowest_empty_level": {"over_the_film's_valence_edge_eV": -1.28, "share_on_the_guest": 0.8}, "atoms_within_3.6_Å_of_the_guest_xyz": "O -0.27 0.63 -1.86; O 1.09 -0.40 1.70; O 1.13 -1.57 -0.74; O -1.21 -1.74 -0.15; H -1.20 1.44 1.11; O 1.40 1.83 -0.60; C -1.36 0.87 2.05; Si 0.06 -2.81 -0.42; Si -0.15 -0.30 2.88; Si 1.25 1.40 -2.22; Si -1.87 0.86 -2.50; Si 2.76 -1.22 -1.18; O -2.63 1.51 -1.23; O 3.27 -0.54 0.21; Si 2.81 -0.66 1.75; H -1.32 1.74 2.73; O -3.39 -0.67 0.70; C 2.50 0.06 -2.50; O -0.85 -1.72 2.99; Si -2.86 -2.15 0.31"}}}}, "run_times": ["relaxations with a learned potential, and not DFT, 24 runs (129 atoms): 7 to 31 s each on one shared H100.", "relaxations at each charge, in r²SCAN at the searches' cutoff, in our DFT code, 3 runs (129 atoms): 207 to 245 s each on one H100.", "relaxations at each charge, in r²SCAN at the searches' cutoff, in our DFT code, 3 runs (129 atoms): 363 to 818 s each on 4 vCPUs (AMD EPYC 9755).", "single points in r²SCAN, then r²SCAN+rVV10, then PBEsol, with the search for lower states, in our DFT code, 15 runs (128 to 129 atoms): 62 to 347 s each on 8 vCPUs (AMD EPYC, AMD EPYC 9755, Intel Xeon 6975P-C).", "single points in HSE06, then DD-PBE0, with the search for lower states, in our DFT code, 3 runs (128 atoms): 14 to 16 s each on one H200.", "single points in HSE06, then DD-PBE0, with the search for lower states, in our DFT code, 12 runs (129 atoms): 31 to 63 s each on one H100.", "relaxations of the film with the guest taken out, in r²SCAN at the searches' cutoff, in our DFT code, 3 runs (128 atoms): 357 to 427 s each on 4 vCPUs (AMD EPYC 9755).", "single points in r²SCAN, with the search for lower states, in our DFT code (128 atoms): 115 s on 8 vCPUs (AMD EPYC 9755).", "the free atom in r²SCAN, in our DFT code (1 atoms): 245 s on 8 vCPUs (AMD EPYC).", "the free atom in r²SCAN+rVV10, in our DFT code (1 atoms): 95 s on 8 vCPUs (AMD EPYC).", "the free atom in PBEsol, in our DFT code (1 atoms): 60 s on 8 vCPUs (AMD EPYC).", "the free atom in HSE06, in our DFT code (1 atoms): 80 s on 8 vCPUs (AMD EPYC).", "the free atom in DD-PBE0, in our DFT code (1 atoms): 183 s on 8 vCPUs (AMD EPYC).", "the guest's own crystal, relaxed in r²SCAN, in our DFT code (2 atoms): 14 s on 8 vCPUs (AMD EPYC).", "the guest's own crystal, relaxed in r²SCAN+rVV10, in our DFT code (2 atoms): 18 s on 8 vCPUs (AMD EPYC).", "the guest's own crystal, relaxed in PBEsol, in our DFT code (2 atoms): 10 s on 8 vCPUs (AMD EPYC)."]}